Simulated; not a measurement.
{"formula": "Rb3SmP2S8", "space_group": "P2_1", "property": "second-order optical susceptibility", "method": {"name": "r²SCAN perturbation theory to third order, for the electrons at low frequency with the ions held, on the structure from r²SCAN+rVV10", "program": "Our DFT code, with our own scripts for the figures over directions", "known_error": "In our tests on 17 crystals with gaps over 1.5 eV in r²SCAN, a main entry was typically 15% from the one measured with infrared light and at worst 3 times it, in NaNO₂, and small entries were far rougher."}, "notes": ["The response has local fields but no excitons, and keeps r²SCAN's own gap, which is about 2.4 eV on its k-mesh, though a mesh can miss the band edges.", "d is half of χ⁽²⁾, in Voigt's notation with x, y and z along a, b and c. Symmetry, and Kleinman's at low frequency, gives the entries that aren't listed, and all change sign in the inverted crystal.", "A powder's d is Kurtz and Perry's root mean square over orientations, which ignores phase matching. The largest d is a size, without its sign.", "The tests that give the known error had no compound of Sm.", "The remaining notes are on the crystal's structure and ground state.", "Sm is calculated as trivalent, with its 4f electrons held in the core, so their moment and levels are left out. Its PAW file is pslibrary's, regenerated with an added f projector that was set by agreement with VASP.", "Sm's empty 4f level may really lie below the conduction band, and narrow the gap.", "The gap in r²SCAN+rVV10 is usually too narrow, unless a real 4f level lies inside it."], "values": {"powder_d_pm_per_V": 0.67, "largest_d_with_pump_and_harmonic_polarised_alike_pm_per_V": 0.94, "light_polarised_for_that_d": "at θ = 43° from z and φ = 133° from x", "d_pm_per_V": {"d22": -0.94, "d23": 0.59, "d14": -0.55, "d16": 0.07}, "refractive_indices_for_light_polarised": {"at θ = 43° from z and φ = 180° from x": 1.911, "along b": 2.035, "at θ = 47° from z and φ = 0° from x": 2.047}, "miller_ratio_pm_per_V": 0.025}, "structure": {"cell": {"a": 9.624, "b": 6.758, "c": 11.373, "beta": 89.37}, "sites": [["Rb", "2a", 0.0995, -0.001, 0.347], ["Rb", "2a", 0.1348, 0.4961, 0.0878], ["Rb", "2a", 0.3421, 0.5, 0.5657], ["Sm", "2a", 0.3888, 0.9792, 0.8493], ["P", "2a", 0.1302, 0.0018, 0.6857], ["P", "2a", 0.4067, 0.0192, 0.1607], ["S", "2a", 0.0564, 0.5072, 0.3917], ["S", "2a", 0.1497, 0.7523, 0.7891], ["S", "2a", 0.1585, 0.242, 0.7938], ["S", "2a", 0.2302, 0.9987, 0.0633], ["S", "2a", 0.3039, 0.9975, 0.5805], ["S", "2a", 0.3981, 0.2592, 0.2695], ["S", "2a", 0.433, 0.5748, 0.9557], ["S", "2a", 0.4307, 0.7703, 0.2591]], "relaxed_in": "r²SCAN+rVV10", "starting_structure": "a calculated one from the Materials Project"}, "ground_state": {"method": "r²SCAN+rVV10", "program": "our DFT code", "energy_above_hull_meV_per_atom": 0, "magnetic_order_without_4f_moments": "none"}, "notes_on_the_results": {"notes": ["Miller's ratio is the powder's d over the cube of the mean linear susceptibility. The run bounds its own numerical error at 0.02 pm/V in an entry of d."]}, "run_times": {"this_property": ["Our DFT code, r²SCAN DFPT Raman tensors and χ⁽²⁾ with their ground state (28 atoms, 24 k-points, 96-point k-mesh for the field's response in a reduced basis): 64 min on 16 vCPUs (Intel Xeon)."]}}